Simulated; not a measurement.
{"formula": "SrLaGaO4", "space_group": "I4mm", "property": "point defect", "of": {"defect": "N on O's site", "site": ["O", "4b", 0, 0.5, 0.147]}, "method": {"name": "r²SCAN supercell at one k-point, searched from several starting structures in PBEsol, relaxed in VASP, given its energies by single points in our DFT code, corrected for its size, and set against HSE06's band edges", "program": "VASP 6.6.1 for the supercells' structures, with our DFT code for their energies, our DFT code for the band edges and the permittivity, and pydefect 0.10.1 for the correction", "known_error": "Twenty-four acceptors' levels were 0.26 eV from measured ones on average, and mostly too deep; formation energies were 0.5 eV off for Schottky and Frenkel pairs, nearly all in halides, and a like calculation of neutral oxygen vacancies was 0.8 eV off. All those tests but the oxygen vacancies' had VASP's energies for the supercells, and not our DFT code's. The cells weren't relaxed again in our DFT code, which would usually change the energies only slightly. A capture's relaxation and emission peak are more sensitive to that."}, "notes": ["The remaining notes are on the crystal's structure and ground state.", "The gap in r²SCAN is typically 20 to 30% too narrow, by our tests."], "caution": "Some of these results are doubtful; see the notes after them.", "structure": {"cell": {"a": 3.849, "c": 12.575}, "sites": [["Sr", "2a", 0, 0, 0], ["La", "2a", 0, 0, 0.2836], ["Ga", "2a", 0, 0, 0.6353], ["O", "2a", 0, 0, 0.4739], ["O", "2a", 0, 0, 0.8068], ["O", "4b", 0, 0.5, 0.147]], "relaxed_in": "r²SCAN", "starting_structure": "a calculated one from the Materials Project"}, "values": {"host_band_gap_eV": 4.79, "stable_charges": null, "transition_levels": [{"charges": "+3/+2", "above_valence_band_eV": null, "below_conduction_band_eV": null}, {"charges": "+2/0", "above_valence_band_eV": null, "below_conduction_band_eV": null}, {"charges": "0/-1", "above_valence_band_eV": null, "below_conduction_band_eV": null}], "formation_energy_with_fermi_level_at_valence_band_top_eV": {"+3": null, "+2": -0.41, "+1": null, "0": 2.75, "-1": 4.78}, "formation_energy_with_fermi_level_in_mid_gap_eV": 2.38, "growth_for_these_energies": {"favours_the_defect": "most", "chemical_potentials_from_elements_at_0_K_eV": {"N": -1.03, "O": -3.67}, "in_equilibrium_with": ["N₂ gas at 1000 K and 1 bar", "solid La₃GaO₆ from the Materials Project", "solid GaN from the Materials Project", "solid SrO from the Materials Project"]}, "unpaired_electrons": {"+3": null, "+2": 1, "0": 1, "-1": 0}, "capture_of_a_carrier": {"charge_before": 0, "captures": "electron", "zero_phonon_line_eV": 2.76, "relaxation_energy_eV": 0.96, "mean_phonon_energy_meV": 53, "huang_rhys_factor": null, "classical_barrier_to_nonradiative_capture_eV": null, "emission_peak_if_radiative_eV": 1.81, "emission_width_at_300_K_eV": 0.6}}, "ground_state": {"method": "r²SCAN", "program": "our DFT code", "energy_above_hull_meV_per_atom": 0, "magnetic_order": "none"}, "notes_on_the_results": {"notes": ["Charges from +3 to −1 were calculated, in a supercell of 63 atoms whose images lie 10.3 Å apart. There, at one mean-value k-point, away from Γ, VASP relaxed 22 defect structures with PBEsol, and then, with r²SCAN, the best at each charge that the defect held. A relaxation stops, often at its first step in the second functional, once it is predicted to gain under 4 meV more in the first or 8 meV in the second, and that gain is counted. One that runs out of steps may have up to 50 meV left. The size correction (after Kumagai and Oba) uses a static permittivity of 21 to 29 by axis. Of three sites it is on the one that is lowest at a charge of −1, by 0.13 and 0.14 eV in PBEsol. Its other charges were started only there, and on another site its levels may differ.", "Aligned by the mean electrostatic potential, HSE06's valence-band top lies 0.75 eV below r²SCAN's, and its conduction-band bottom 0.28 eV above r²SCAN's, whose gap is 3.76 eV with the supercell's settings. Unless it is said below, a deep level stays put while those edges move, so its depth changes by that edge's shift.", "The formation energies and levels are from single points in our DFT code with r²SCAN, at the same k-point, on the structures that VASP relaxed: the perfect cell's and the defect's at charges of +3, +2, +1, 0 and −1. The elements' energies are our DFT code's too, as the chemical potentials are. The structures, the spins, the orbitals that decide which states count and the relaxation that follows a capture are VASP's. So are r²SCAN's own gap and band edges above.", "A charge between +2 and 0 may be stable too.", "At a charge of −1, it has 2 Ga at 1.91 Å, 2 La at 2.44 Å and 2 Sr at 2.80 Å, where O had 2 Ga at 1.93 Å, 2 La at 2.58 Å and 2 Sr at 2.67 Å. At a charge of 0, with one unpaired electron and 69% of the atoms' spin on one N, it has 2 Ga at 1.94 Å, 2 La at 2.62 Å and 2 Sr at 2.74 Å, where O had 2 Ga at 1.93 Å, 2 La at 2.58 Å and 2 Sr at 2.67 Å. At a charge of +2, with one unpaired electron and 58% of the atoms' spin on one N, it has 1 O at 1.36 Å, 1 Ga at 2.10 Å and 2 La at 2.50 to 2.56 Å, where O had 2 Ga at 1.93 Å, 2 La at 2.58 Å and 2 Sr at 2.67 Å (of which 2 Sr are now 4.31 to 4.37 Å away and 1 Ga is now 3.78 Å away), and lies 2.2 Å off the site. At a charge of +3, it has 2 O at 1.47 Å and 2 La at 2.39 Å, where O had 2 Ga at 1.93 Å, 2 La at 2.58 Å and 2 Sr at 2.67 Å (of which 2 Sr are now 3.56 Å away and 2 Ga are now 2.40 Å away), and lies 1.1 Å off the site, and 2 O atoms have moved 0.7 Å towards the defect's site.", "At a charge of +1 it or the atoms near it can rearrange, but the best such structure that was found didn't come out stable: it has 1 O at 1.56 Å, 1 Ga at 1.91 Å and 2 La at 2.50 Å, where O had 2 Ga at 1.93 Å, 2 La at 2.58 Å and 2 Sr at 2.67 Å (of which 2 Sr are now 3.07 Å away and 1 Ga is now 2.19 Å away), and lies 0.6 Å off the site, and one O atom has moved 0.9 Å towards the defect's site.", "At a charge of 0 the defect can capture an electron from the conduction-band bottom, which frees 2.76 eV. The atoms then move, by 2.3 amu^½ Å in mass-weighted distance, and give 0.96 eV to phonons, so the emission peaks at 1.81 eV. Of that relaxation, 0.36 eV is the correction for the cell's size, mostly for the ions' polarisation beyond it. The motion and its forces are only those within the cell. By the forces that set off that motion, the phonons' mean energy is 53 meV. That makes the band 0.53 eV wide at half its height in the cold, and 0.60 eV at 300 K. The classical barrier to capture and the Huang–Rhys factor are too sensitive to the small forces that were left on the initial structure to be given. Any error in HSE06's gap passes into these energies. Stiff modes rule the phonons' mean energy, so a Huang–Rhys factor made from it would be a lower bound. In our tests in GaN, this method's emission peaks were 0.15 to 0.9 eV too low.", "Much of the conduction-band bottom lies on La, whose 4f levels r²SCAN misplaces, so the defect's levels are less sure than usual.", "N₂ and O₂ are taken as no richer than at 1000 K and 1 bar, and all else is at 0 K. With the Fermi level near enough to the valence-band top, or less than 0.01 eV below the conduction-band bottom, its energy is below zero, so it would form until it had pushed the Fermi level back.", "No charge more positive than +3 was calculated, though it may reach one, so a level may be missing, and the formation energy too high. At a charge of +2 it has moved so far that it is really an interstitial beside a vacancy. Only the nearest neighbours are listed, so longer bonds may be left out. HSE06 often makes so wide a gap too narrow, by a few tenths of an eV or, in the widest, by over 2 eV, so levels may lie further from one edge or both than is given, and one just inside the true gap may be missed. The edges' error also passes into the formation energies of charged states, and of those with a shallow or localised carrier.", "With two or more holes, this defect may have a lower structure than the search found, since the atoms around it can then bond or move in more ways than were tried. So the values that this is likeliest to change aren't given, and the others are for the structures that were found."]}, "run_times": {"this_property": ["Our DFT code, r²SCAN single point (7 atoms, 100 k-points): 5 s on 4 vCPUs (Intel Xeon).", "Our DFT code, HSE06 single point with band energies (7 atoms, 75 k-points, bands at 4 k-points): 23 s on 16 vCPUs (Intel Xeon).", "Our DFT code, r²SCAN single point with band energies (7 atoms, 243 k-points, bands at 4 k-points): 5 s on 4 vCPUs (Intel Xeon).", "Our DFT code, r²SCAN DFPT Γ-point phonons, permittivity and Born charges with their ground state (7 atoms, 100 k-points, further k-points of its own for the field's response): 29 s on 4 vCPUs (AMD EPYC).", "pydefect, finite-size charge corrections, 25 runs: 2 to 3 s each on 4 vCPUs, summing to 57 s.", "Our DFT code, r²SCAN single point, 6 runs (63 atoms, 1 k-point): from 20 s to 1.8 min (both of those: charged cell) on 4 vCPUs (Intel Xeon), summing to 6.4 min.", "Its runs, timed or not, include those on the perfect crystal, and any on an element, but not those behind its hull of competing phases."]}}